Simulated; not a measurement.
{"formula": "SmBi2O4I", "space_group": "P4/mmm", "property": "Seebeck coefficient against doping and temperature", "of": {"carriers": "holes"}, "method": {"name": "Boltzmann equation at a constant relaxation time, on r²SCAN's bands with spin–orbit coupling", "program": "VASP 6.6.1 and BoltzTraP2 26.3.1", "known_error": "In our only tests with gaps over 1 eV in r²SCAN, on three oxides and TiCoSb, whose gaps reach 2.2 eV, it fell short of all 14 measured coefficients, typically by a third."}, "notes": ["The bands are VASP's, with its own PAW files, since our DFT code can't give spin–orbit coupling with the PAW files that we made to hold 4f in the core. So their gap without the coupling can differ from the ground state's.", "BoltzTraP2 interpolated the bands from 237 k-points that symmetry leaves distinct, and misses further points near the edges by about 1 meV.", "Each mass is that of one parabolic band with as many holes and the same conductivity or Seebeck coefficient.", "While one sign of carrier conducts, the coefficient depends on how the relaxation time changes with energy, and not on its length. The second set of values has scattering in proportion to the density of states, which in doped crystals missed measurements by more, nearly always falling short, and sometimes had the wrong sign.", "The highest power factor is sought among the dopings of 10¹⁷ to 10²¹ per cm³ that give the coefficient the carriers' own sign, and leave the Fermi level within 0.5 eV of the gap.", "Doping only moves the Fermi level in the static crystal's bands, which is crude at 10²¹ per cm³. Phonon drag and polarons are left out, and whether the crystal can be so doped or so heated isn't calculated.", "The remaining notes are on the crystal's structure and ground state.", "Sm is calculated as trivalent, with its 4f electrons held in the core, so their moment and levels are left out. Its PAW file is pslibrary's, regenerated with an added f projector that was set by agreement with VASP.", "Sm's empty 4f level may really lie below the conduction band, and narrow the gap.", "The gap in r²SCAN is typically 20 to 30% too narrow, by our tests.", "With spin–orbit coupling a gap in r²SCAN is usually too narrow, so it needn't be nearer the real one than the gap without.", "The ground state's values with spin–orbit coupling are our DFT code's without it, plus the changes that VASP finds in r²SCAN, since our DFT code can't add it with our PAW files that hold 4f electrons in the core."], "caution": "Some of these results are doubtful; see the notes after them.", "values": {"net_doping_per_cm3": [1e+18, 1e+19, 1e+20, 1e+21], "seebeck_coefficient_microvolt_per_K": {"300 K": [618, 420, 222, 57], "600 K": [688, 489, 292, 112], "900 K": [730, 535, 338, 151]}, "seebeck_coefficient_with_scattering_by_density_of_states_microvolt_per_K": {"300 K": [599, 401, 204, 30], "600 K": [657, 459, 261, 73], "900 K": [614, 499, 302, 114]}, "seebeck_coefficient_by_axis_microvolt_per_K": {"a": {"300 K": [618, 419, 222, 56], "600 K": [686, 488, 291, 109], "900 K": [727, 532, 335, 147]}, "c": {"300 K": [734, 539, 355, 193], "600 K": [899, 701, 500, 276], "900 K": [874, 710, 509, 289]}}, "conductivity_over_relaxation_time_1e18_per_ohm_m_s": {"300 K": [0.033, 0.33, 3.3, 26], "600 K": [0.028, 0.28, 2.8, 23], "900 K": [0.024, 0.24, 2.4, 21]}, "conductivity_over_relaxation_time_by_axis_1e18_per_ohm_m_s": {"a": {"300 K": [0.05, 0.5, 4.9, 38], "600 K": [0.042, 0.42, 4.1, 35], "900 K": [0.036, 0.36, 3.5, 31]}, "c": {"300 K": [0.00017, 0.0017, 0.018, 0.59], "600 K": [0.00061, 0.0062, 0.066, 1.3], "900 K": [0.0014, 0.013, 0.14, 1.9]}}, "fermi_level_below_the_valence_band_top_eV": {"300 K": [-0.13, -0.07, -0.01, 0.12], "600 K": [-0.31, -0.19, -0.07, 0.1], "900 K": [-0.51, -0.33, -0.15, 0.07]}, "conductivity_mass_in_electron_masses": {"300 K": [0.85, 0.85, 0.86, 1.1], "600 K": [0.99, 1.0, 1.0, 1.2], "900 K": [1.2, 1.2, 1.2, 1.3]}, "seebeck_mass_in_electron_masses": {"300 K": [2.6, 2.6, 2.5, 1.9], "600 K": [2.3, 2.2, 2.2, 2.1], "900 K": [2.1, 2.1, 2.1, 2.1]}, "highest_power_factor_over_relaxation_time_1e10_W_per_m_K2_s": {"300 K": 17, "600 K": 33, "900 K": 49}, "doping_at_that_power_factor_per_cm3": {"300 K": 2e+20, "600 K": 4e+20, "900 K": 8e+20}, "seebeck_coefficient_at_that_power_factor_microvolt_per_K": {"300 K": 171, "600 K": 169, "900 K": 168}}, "structure": {"cell": {"a": 3.951, "c": 9.713}, "sites": [["Sm", "1a", 0, 0, 0], ["Bi", "2h", 0.5, 0.5, 0.2569], ["O", "4i", 0, 0.5, 0.1466], ["I", "1b", 0, 0, 0.5]], "relaxed_in": "r²SCAN", "starting_structure": "a measured one from the Crystallography Open Database"}, "ground_state": {"method": "r²SCAN", "program": "our DFT code", "energy_above_hull_meV_per_atom": 0, "magnetic_order_without_4f_moments": "none"}, "notes_on_the_results": {"notes": ["The bands have a gap of 1.33 eV, against a gap of 1.67 eV without spin–orbit coupling. The 4f electrons of Sm are held in the core. That leaves out their moments, which would scatter the carriers, and their levels, which may lie in the gap and trap them.", "Within 0.3 eV of their top, the valence bands have maxima at R (2 valleys) and at Γ (one valley, 0.20 eV lower). Valleys with a barrier of under 15 meV between them count as one.", "At 900 K and light doping, the undoped crystal's own electrons and holes shrink the second set's values, which then hang on the gap.", "The undoped values hang on the gap, and the coefficient above all on the assumption that electrons and holes have the same relaxation time. At 900 K they hold only for a perfect crystal, since a real one's defects can outnumber so few carriers. At 300 and 600 K the gap is too wide for the sums to give them.", "The values without an axis are for grains of all orientations side by side. It can conduct under 5% as well along c as it does at best, so the coefficient there is of little use, and a few carriers of the other sign can set it.", "The remaining notes are on the crystal's structure and ground state.", "The ground state's band edges weren't searched for again with spin–orbit coupling, so its gap with that may be too wide."]}, "run_times": {"this_property": ["VASP, r²SCAN single point, 2 runs (8 atoms): 31 s (32 k-points, light settings) and 85 s (128 k-points) on 4 vCPUs (AMD EPYC).", "VASP, r²SCAN single point with band energies (8 atoms, 64 k-points, bands at 77 k-points): 3.3 min on 4 vCPUs (AMD EPYC).", "VASP, r²SCAN+SOC single point with band energies, 3 runs (8 atoms, 64 k-points): from 9.1 min (bands at 111 k-points) to 10 min (bands at 126 k-points) on 16 vCPUs, summing to 29 min.", "BoltzTraP2, band interpolation and Boltzmann transport (8 atoms, 5 bands, 237 irreducible k-points): 4 s on 4 vCPUs (AMD EPYC).", "BoltzTraP2, band interpolation and search for valleys (8 atoms, 5 bands, 237 irreducible k-points): 2 s on 4 vCPUs (AMD EPYC).", "Together these used 8.0 vCPU-hours."]}}